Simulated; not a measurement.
{"step": "Al(EtCp)Cl* → Al(EtCp)* + Cl*", "abbreviations": {"EtCp": "ethylcyclopentadienyl, C7H9"}, "face": "NiAl(100)", "about": "Part of a network of reactions for the thermal atomic layer deposition of NiAl on itself. The slab was cut from the crystal at rev-vdW-DF2's lattice (a = 2.881 Å), and is 8.6 Å thick, with its lowest 57% of atoms held and Al outermost. In rev-vdW-DF2 its surface energy is 26% above that of the lowest face that was tried, (110), at chemical potentials midway between those of the film's equilibria with its two neighbouring solids. In rev-vdW-DF2's tests of this slab with Cl, CO and an adatom, a finer k-mesh than the energies' moved an energy of adsorption by up to 0.02 eV (1.4%), a wider cell (where the site was the same) by 0.007 eV (0.4%), and more held layers by 0.03 eV (1.9%), where the percentages are of those energies' mean size.", "method": "Plane-wave PAW DFT in our DFT code. rev-vdW-DF2 made the structures and vibrations, from starts that learned potentials proposed, and r²SCAN+rVV10, optB88-vdW and RPBE are single points on those structures. optB88-vdW is close kin to rev-vdW-DF2, so their agreement shows little, and RPBE has no dispersion, so it binds large fragments too weakly. A star marks what is adsorbed. Each fragment is alone in its cell on a clean face, where a film that grows is crowded and rough. Energies are electronic, with no zero-point energy unless they say so. The slab is Al48Ni36, with its lowest 48 atoms held, in a cell of 1.00 nm² by 27.5 Å, with a dipole correction. Its k-mesh is 2×2 shifted for structures and 3×3 shifted for energies, which are extrapolated from a Gaussian smearing of 0.2 eV. Each energy had a search for lower electronic states. rev-vdW-DF2's also tested for a magnet, and the other methods have spin only where it found one. Wavenumbers are with the slab held still, so by the reduced mass the stretch of a bond to one of its atoms is too low, by up to about half where that atom is much the lighter. Reactants and products are each at their lowest found, and apart, from runs that aren't among those timed here. Atoms count as bonded within 1.22 times the sum of their covalent radii plus 0.1 Å, and hollows of different stacking aren't told apart.", "search": "The learned potential PET-MAD began 18 scans and 40 guesses with the bonds half made, and refined the lowest, which it also tried at 24 other places. Another learned potential climbed from 32 copies of the lowest tops. A second search began from a low pose of Al(EtCp)Cl* that DFT had relaxed. DFT tried 4 of the lowest paths, and a lower one may exist. Moves between sites and conformers are taken to be faster than the step. One calculator jumped between all these structures, which is the likely cause of any warning on its trajectory's energy.", "known_errors": ["Against 15 barriers of small molecules on Ru, Rh, Ir and NiAl, derived from measurements (three are those of functionals that match molecular beams, one of them RPBE), the mean absolute error was 0.41 eV (46% of the mean size) in rev-vdW-DF2, 0.50 (55%) in r²SCAN+rVV10, 0.35 (39%) in optB88-vdW and 0.16 (18%) in RPBE. On average rev-vdW-DF2 put the 7 from the gas 0.56 eV (77%) too low, the 5 splittings on the surface 0.29 eV (31%) too low and the 3 recombinations 0.28 eV (22%) too high. In rev-vdW-DF2, 29 differences between them of over 0.2 eV (0.87 on average) were 58% off, and 86% had the right sign. So rev-vdW-DF2 missed our pass mark (0.2 eV and 25%, with differences under 50% off and 85% right in sign). RPBE met it. Trends between faces are barely tested. No measured case had a halogen, a precursor or a large ligand, or was on Mo or a silicide.", "In all 26 whole reactions that were checked against tabulated enthalpies (of metal halides, carbonyls and RuO₄), all four methods put the way from the gaseous precursor to the film too far uphill, by a mean 1.6 to 1.9 eV a molecule (47% to 57% of the mean size). Their spread doesn't show this error, and how it's shared among the steps is unknown.", "A random 162 steps were searched again on PET-MAD alone, about three times as hard and from another seed. In rev-vdW-DF2 its top was over 0.1 eV lower (about 14% of a typical barrier) in 24, and that much higher in 11. Only 10 of the lower ones were converged saddles that lead to the products, and those were at most 0.5 eV lower.", "As a test of the program alone, VASP made r²SCAN+rVV10 single points on the same structures for 1099 steps of smaller fragments without spin. Its barriers differed from our DFT code's by a mean 0.004 eV (0.6% of their mean size), and by at most 0.03."], "outcome": "The top is a saddle that was converged on DFT's forces, with a negative curvature along its mode. DFT relaxations from its two sides gave the structures before and after it. Those could stop at 0.05 eV/Å, so either may be a shelf and no true minimum.", "top_above_the_reactants_eV": {"rev-vdW-DF2": 0.4, "r²SCAN+rVV10": 0.41, "optB88-vdW": 0.44, "RPBE": 0.4, "range": "0.04 eV, 10% of their mean size (0.04 eV without RPBE)"}, "reaction_energy_eV": {"rev-vdW-DF2": -0.11, "r²SCAN+rVV10": -0.09, "optB88-vdW": -0.09, "RPBE": -0.16, "range": "0.07 eV, 62% of their mean size (0.02 eV without RPBE)", "signs": "agree"}, "rates": {"about": "By transition-state theory, at kT/h over the highest in free energy of the top and the two sides, with no tunnelling, diffusion or count of equivalent paths. Where two fragments meet, a constant is per site, and is to be multiplied by both coverages. The adsorbate's atoms vibrate harmonically on a rigid slab, with imaginary modes and those under 50 cm⁻¹ raised to that, which understates the entropy of what is loosely bound.", "°C": [200, 300, 400], "forward": {"rev-vdW-DF2_zero_point_change_to_the_top_eV": -0.02, "rev-vdW-DF2_prefactor_over_the_top_at_300_°C_per_s": "6.6e+12", "log10_rate_constant_per_s": {"rev-vdW-DF2": [8.7, 9.4, 10.0], "r²SCAN+rVV10": [8.6, 9.4, 9.9], "optB88-vdW": [8.3, 9.1, 9.7], "RPBE": [8.7, 9.5, 10.0], "range": [0.4, 0.4, 0.3], "range_without_RPBE": [0.4, 0.3, 0.3]}}, "backward": {"rev-vdW-DF2_zero_point_change_to_the_top_eV": 0.0, "rev-vdW-DF2_prefactor_over_the_top_at_300_°C_per_s": "5.0e+12", "log10_rate_constant_per_s": {"rev-vdW-DF2": [7.3, 8.3, 8.9], "r²SCAN+rVV10": [7.3, 8.3, 9.0], "optB88-vdW": [7.0, 8.1, 8.8], "RPBE": [6.7, 7.8, 8.5], "range": [0.6, 0.5, 0.5], "range_without_RPBE": [0.3, 0.2, 0.2]}}}, "in_rev-vdW-DF2": {"apart": {"Al(EtCp)Cl*": "Al to 3 Al; C to 1 Al (×4); Cl to 1 Al", "Al(EtCp)*": "Al to 4 Al; C to 1 Al (×4)", "Cl*": "Cl to 2 Al"}, "along_the_path": {"before": {"eV_against_the_top_on_the_structures_mesh": -0.41, "parting_Al1–Cl18_Å": 2.34, "bonded": "Al to 3 Al; C to 1 Al (×4); Cl to 1 Al"}, "top": {"eV_against_the_top_on_the_structures_mesh": 0.0, "parting_Al1–Cl18_Å": 3.09, "bonded": "Al to 4 Al; C to 1 Al (×4); Cl to 2 Al"}, "after": {"eV_against_the_top_on_the_structures_mesh": -0.42, "parting_Al1–Cl18_Å": 4.29, "bonded": "Al to 4 Al; C to 1 Al (×4); Cl to 1 Al"}}, "at_the_top": {"bonds_to_the_slab_Å": {"Al1–Al(s)": [2.51, 2.81, 2.96, 3.14], "C9–Al(s)": [2.06], "C10–Al(s)": [2.04], "C12–Al(s)": [2.1], "C16–Al(s)": [2.04], "Cl18–Al(s)": [2.39, 2.63]}, "own_bonds_Å": {"C2–C6": 1.53, "C6–C9": 1.54, "C9–C10": 1.57, "Al1–C12": 2.46, "C10–C12": 1.57, "Al1–C14": 1.97, "C12–C14": 1.54, "C9–C16": 1.57, "C14–C16": 1.53}, "bader_charge_e": -3.35, "bader_charges_e": {"Al1": 0.69, "C2": 0.01, "C6": 0.06, "C9": -0.56, "C10": -0.62, "C12": -0.69, "C14": -0.63, "C16": -0.6, "Cl18": -0.86}, "work_function_eV": {"clean": 4.22, "with_it": 4.12}, "largest_move_of_a_slab_atom_Å": 0.18, "wavenumbers_cm-1": "78i 85 96 105 116 125 147 164 182 211 239 264 273 327 402 410 523 553 642 682 701 735 784 825 855 871 906 931 957 974 982 1031 1038 1054 1091 1135 1160 1190 1217 1250 1290 1350 1417 1432 1440 2862 2887 2899 2905 2925 2946 2950 2971 2994", "structure_Å": "Al1 0.00 0.00 1.88; C2 5.84 -0.17 3.35; H3 5.35 0.81 3.43; H4 6.56 -0.12 2.51; H5 6.44 -0.31 4.27; C6 4.84 -1.30 3.16; H7 5.39 -2.26 3.10; H8 4.20 -1.38 4.07; C9 3.93 -1.19 1.93; C10 3.00 -2.45 1.83; H11 3.23 -3.14 2.66; C12 1.53 -1.92 2.03; H13 0.91 -2.64 2.59; C14 1.69 -0.56 2.72; H15 1.77 -0.62 3.82; C16 2.93 0.01 2.01; H17 3.35 0.88 2.54; Cl18 -0.91 2.95 2.04; Al(s) -1.67 -0.27 0.03; Al(s) 0.93 -1.90 0.02; Al(s) 2.52 0.58 0.09; Al(s) 0.07 2.26 -0.03; Al(s) 4.87 -1.03 0.10; Al(s) 3.31 -3.40 0.05; Al(s) -2.29 3.76 -0.05"}}, "doubts": ["Some of these results are doubtful; see the notes after them."], "notes_on_the_results": {"doubts": ["Al(EtCp)Cl* has a ring that lies on the slab, and holds its Al by only one carbon, so it's well on the way to splitting.", "Al(EtCp)* has a ring that lies on the slab, and holds its Al by only one carbon, so it's well on the way to splitting."]}, "run_times": ["a search for a fragment's poses with the learned potential PET-MAD (102 atoms): 1,562 s on 16 vCPUs (Intel Xeon).", "a search for a step's saddles with the learned potential PET-MAD, 2 runs (102 atoms): 377 to 1,979 s each on 16 vCPUs (AMD EPYC, Intel Xeon).", "rev-vdW-DF2 search for a saddle and its ends in our DFT code, with the learned potential PET-MAD choosing the steps, 2 runs (102 atoms): 786 to 1,967 s each on 16 vCPUs (Intel Xeon).", "rev-vdW-DF2 relaxation of a slab in our DFT code (84 atoms): 53 s on 16 vCPUs (Intel Xeon).", "rev-vdW-DF2 single point on a slab in our DFT code, with a search for lower electronic states, 3 runs (84 to 102 atoms): 37 to 256 s each on 16 vCPUs (AMD EPYC, Intel Xeon).", "r²SCAN+rVV10 single point on a slab in our DFT code, with a search for lower electronic states, 2 runs (84 to 102 atoms): 127 to 130 s each on 16 vCPUs (AMD EPYC).", "optB88-vdW single point on a slab in our DFT code, with a search for lower electronic states, 2 runs (84 to 102 atoms): 73 to 90 s each on 16 vCPUs (Intel Xeon).", "RPBE single point on a slab in our DFT code, with a search for lower electronic states, 2 runs (84 to 102 atoms): 44 to 51 s each on 16 vCPUs (AMD EPYC, Intel Xeon).", "searches for saddles and their ends with a learned potential, and not DFT (102 atoms): 26 s on one shared H100.", "rev-vdW-DF2 force constants of an adsorbate by finite differences in our DFT code, 3 runs (102 atoms): 445 to 1,225 s each on 16 vCPUs (AMD EPYC, Intel Xeon)."]}